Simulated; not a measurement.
{"formula": "Ca2CoSbO6", "space_group": "P2_1/c", "property": "surface energy and band edges", "of": {"face": "(1 0 -1)", "termination": "half a plane of O, with half a plane of O at 0.46 Å and O at 1.08 Å beneath it as cut"}, "method": {"name": "r²SCAN+U (U = 2.3 eV on Co) on a slab", "program": "dft"}, "notes": ["The cut isn't flat, but goes round some atoms.", "The cut breaks 18.6 Ca–O (2.31 to 2.71 Å) and 9.3 Co–O (1.97 to 2.03 Å) bonds per nm², for the two new faces together.", "In the slab, the orbitals that have a U started from the crystal's own filling. The free atoms were slightly shaken. The outer ions' other fillings weren't searched, and one may lie lower.", "The slab is bare and stoichiometric. A learned potential (PET-OMat) chose its cut and starting positions, from which r²SCAN+U relaxed it.", "The values leave out spin–orbit coupling.", "The remaining notes are on the crystal's structure and ground state.", "In our tests on oxides, the gap in r²SCAN with a U missed measured ones by 0.5 eV on average, and was about as often too wide as too narrow.", "r²SCAN+U can choose the wrong magnetic order, or give one to a crystal that really has none."], "caution": "Some of these results are doubtful; see the notes after them.", "structure": {"cell": {"a": 5.37, "b": 5.547, "c": 9.397, "beta": 124.2}, "sites": [["Ca", "4e", 0.235, 0.0523, 0.749], ["Co", "2a", 0, 0, 0], ["Sb", "2d", 0.5, 0, 0.5], ["O", "4e", 0.1583, 0.2009, 0.4518], ["O", "4e", 0.2465, 0.7035, 0.4534], ["O", "4e", 0.3462, 0.0274, 0.2544]], "relaxed_in": "r²SCAN+U (U = 2.3 eV on Co)", "starting_structure": "a calculated one from the Alexandria database", "slab": {"atoms": 80, "thickness_A": 10.7, "surface_cell": {"a": 7.77, "b": 11.09, "gamma": 90.0}}}, "values": {"surface_energy_J_per_m2": null, "ionisation_energy_eV": null, "electron_affinity_eV": null}, "ground_state": {"method": "r²SCAN+U", "program": "dft", "energy_above_hull_meV_per_atom": 39, "magnetic_order": "antiferromagnetic", "kind_of_order_is_decided_in_this_method": false}, "notes_on_the_results": {"notes": ["Those differ slightly, which adds to the error of any difference between the runs, and can by itself fail a check.", "The slab, or the cell that it's set against, may not have kept the crystal's state of spins and orbitals. So its figures are unreliable, and none is given as a value."], "on_the_method": {"known_error": "None applies, since it gives no value."}}, "run_times": {"this_property": ["The learned potential PET-OMat, first guess at the structure, which DFT may not use (40 atoms): 9 s on 4 vCPUs (AMD EPYC).", "The learned potential PET-OMat, screening and relaxations of candidate slabs, 4 runs: from 2.6 min (at most 96 atoms, 1 face) to 16 min (at most 200 atoms, 8 faces) on 16 vCPUs (AMD EPYC), summing to 28 min.", "r²SCAN+U relaxation in a fixed cell, with its SCF unconverged, 2 runs (80 atoms, 6 k-points, spin-polarised, cell with vacuum): 18 to 22 min each on 16 vCPUs (AMD EPYC).", "r²SCAN+U relaxation in a fixed cell, 2 runs (80 atoms, 6 k-points, spin-polarised, cell with vacuum): 2.6 h (15 steps) and 4.4 h (27 steps) on 32 vCPUs (AMD EPYC).", "r²SCAN+U single point, 14 runs (spin-polarised): from 21 s (40 atoms, 30 k-points) to 12 min (120 atoms, 9 k-points, cell with vacuum) on 16 vCPUs, summing to 31 min.", "r²SCAN+U relaxation in a fixed cell, 8 runs (spin-polarised): from 82 s (40 atoms, 30 k-points, 5 steps) to 9.8 min (120 atoms, 6 k-points, cell with vacuum, 9 steps) on 16 vCPUs (AMD EPYC), summing to 39 min.", "r²SCAN+U single point with band energies, 4 runs (spin-polarised): from 20 s (40 atoms, 16 k-points, bands at 1 k-point) to 8.1 min (120 atoms, 9 k-points, bands at 20 k-points, cell with vacuum) on 16 vCPUs (AMD EPYC), summing to 22 min.", "HSE06 single point (40 atoms, 16 k-points, spin-polarised): 69 s on 32 vCPUs (AMD EPYC).", "HSE06 single point, with its SCF unconverged, 2 runs (80 atoms, 4 k-points, spin-polarised, cell with vacuum): 11 to 14 min each on 32 vCPUs (AMD EPYC).", "HSE06 single point, 3 runs (80 atoms, 4 k-points, spin-polarised, cell with vacuum): 2.9 to 7.1 h each on 32 vCPUs (AMD EPYC), summing to 13 h.", "Together these used 708 vCPU-hours.", "These runs were for 4 cuts of its faces together."]}}